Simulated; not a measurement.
{"formula": "C10H11BrN4", "space_group": "P-1", "property": "Bader charges", "method": {"name": "r²SCAN+rVV10, with Bader's analysis of the density", "program": "our DFT code", "known_error": "In our tests on over 100 crystals, our DFT code's and VASP's mean charges of an element differed by 0.01 e in the median, and by about 0.3 e at most, in perchlorates, where our DFT code's match a calculation with all the electrons."}, "notes": ["Sites are numbered by element in the order of the structure's list, and are given only where an element's atoms differ by 0.05 e or more.", "A Bader charge is not an oxidation state: in a salt it's usually smaller, and in an alloy it also counts how the atoms share the space.", "Our own script averages the atoms' charges, and gives any maximum of the density on a bond between two like atoms of a non-metal or metalloid to those atoms.", "The remaining notes are on the crystal's structure and ground state.", "In a crystal of molecules, the gap in r²SCAN+rVV10 was typically 35 to 45% narrower than by G₀W₀ in our tests."], "values": {"mean_charges_e": {"C": 0.22, "H": 0.08, "N": -0.73, "Br": -0.21}, "charges_of_unlike_sites_e": {"C1": -0.05, "C2": -0.03, "C3": 0.04, "C4": -0.02, "C5": 0.35, "C6": 0.41, "C7": -0.04, "C8": 0.57, "C9": 0.56, "C10": 0.47, "H1": 0.08, "H2": 0.09, "H3": 0.03, "H4": 0.13, "H5": 0.09, "H6": 0.07, "H7": 0.18, "H8": 0.06, "H9": 0.04, "H10": 0.07, "H11": 0.07, "N1": -0.65, "N2": -0.11, "N3": -1.29, "N4": -0.88}, "mean_basin_volumes_Å3": {"C": 9.7, "H": 6.2, "N": 13.5, "Br": 38.1}}, "structure": {"cell": {"a": 5.583, "b": 9.477, "c": 10.036, "alpha": 85.72, "beta": 85.36, "gamma": 84.38}, "sites": [["C", "2i", 0.0143, 0.3719, 0.3049], ["C", "2i", 0.1608, 0.0497, 0.7358], ["C", "2i", 0.1589, 0.5538, 0.7906], ["C", "2i", 0.1743, 0.9535, 0.8464], ["C", "2i", 0.2883, 0.4176, 0.7391], ["C", "2i", 0.3613, 0.2646, 0.9496], ["C", "2i", 0.3676, 0.0692, 0.6527], ["C", "2i", 0.3987, 0.8839, 0.8739], ["C", "2i", 0.419, 0.0089, 0.3146], ["C", "2i", 0.4283, 0.7887, 0.9936], ["H", "2i", -0.0085, 0.1105, 0.7162], ["H", "2i", 0.015, 0.9346, 0.9113], ["H", "2i", 0.0505, 0.5275, 0.8836], ["H", "2i", 0.1118, 0.2769, 0.2656], ["H", "2i", 0.1384, 0.4428, 0.3357], ["H", "2i", 0.1569, 0.3477, 0.7138], ["H", "2i", 0.1724, 0.2519, 0.9742], ["H", "2i", 0.2549, -0.0001, 0.3794], ["H", "2i", 0.2899, 0.6247, 0.8145], ["H", "2i", 0.3647, 0.1429, 0.5648], ["H", "2i", 0.409, 0.4393, 0.6505], ["N", "2i", 0.2392, 0.7403, 0.0724], ["N", "2i", 0.3214, 0.6614, 0.174], ["N", "2i", 0.4001, 0.0976, 0.2059], ["N", "2i", 0.4363, 0.3412, 0.8386], ["Br", "2i", 0.1573, 0.6966, 0.5253]], "relaxed_in": "r²SCAN+rVV10", "starting_structure": "a measured one from the Crystallography Open Database"}, "ground_state": {"method": "r²SCAN+rVV10", "program": "our DFT code", "energy_above_hull_meV_per_atom": 274, "magnetic_order": "none"}, "notes_on_the_results": {"notes": ["The basins leave out 2% of the cell, where the density is under 0.001 electrons per bohr³."]}, "run_times": {"this_property": ["Our DFT code, r²SCAN+rVV10 single point with Bader charges (52 atoms, 80 k-points): 35 s on 16 vCPUs (AMD EPYC)."]}}